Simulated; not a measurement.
{"formula": "HfPt2Cu", "space_group": "I4/mmm", "property": "Bader charges", "method": {"name": "r²SCAN, with Bader's analysis of the density", "program": "our DFT code", "known_error": "In our tests on over 100 crystals, our DFT code's and VASP's mean charges of an element differed by 0.01 e in the median, and by about 0.3 e at most, in perchlorates, where our DFT code's match a calculation with all the electrons."}, "notes": ["A Bader charge is not an oxidation state: in a salt it's usually smaller, and in an alloy it also counts how the atoms share the space.", "Our own script averages the atoms' charges, and gives any maximum of the density on a bond between two like atoms of a non-metal or metalloid to those atoms.", "Electrons between the atoms, as in an electride, count as an atom's unless the density has a maximum there.", "The values leave out spin–orbit coupling."], "caution": "The crystal's structure or ground state is in some doubt; see the notes after the results.", "values": {"mean_charges_e": {"Hf": 1.91, "Pt": -0.98, "Cu": 0.05}, "mean_basin_volumes_Å3": {"Hf": 11.7, "Pt": 19.1, "Cu": 11.8}}, "structure": {"cell": {"a": 3.998, "c": 7.732}, "sites": [["Hf", "2a", 0, 0, 0], ["Pt", "4d", 0, 0.5, 0.25], ["Cu", "2b", 0, 0, 0.5]], "relaxed_in": "r²SCAN", "starting_structure": "a calculated one from the Open Quantum Materials Database"}, "ground_state": {"method": "r²SCAN", "program": "our DFT code", "energy_above_hull_meV_per_atom": 0, "magnetic_order": "none"}, "notes_on_the_results": {"notes": ["The remaining notes are on the crystal's structure and ground state.", "Learned potentials relaxed some other structures of this formula and put them higher, and DFT didn't calculate them, so one may still be lower."]}, "run_times": {"this_property": ["Our DFT code, r²SCAN single point with Bader charges (4 atoms, 3,456 k-points): 31 s on 4 vCPUs (AMD EPYC)."]}}